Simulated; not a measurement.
{"formula": "NdTiO3", "space_group": "Pnma", "property": "band gap", "method": {"name": "HSE06, without phonons or spin–orbit coupling", "program": "our DFT code", "known_error": "In our tests on seven magnetic oxides of Ti or V, HSE06's gap was 0.9 to 2.2 eV wider than the measured one."}, "notes": ["Real 4f levels can lie within the gap, and absorb light below it.", "HSE06 can hold up moments and open a false gap in a compound that is really a metal, as many with one d electron or a mixed valence are.", "The remaining notes are on the crystal's structure and ground state.", "Nd is calculated as trivalent, with its 4f electrons held in the core, so their moment and levels are left out. Its PAW file is pslibrary's, regenerated with an added f projector that was set by agreement with VASP.", "r²SCAN+U can choose the wrong magnetic order, or give one to a crystal that really has none.", "A U can give moments to a compound with one d electron that really has none, as it does the metal SrVO₃, and VO₂, whose ions really pair."], "caution": "The crystal's structure or ground state is in some doubt; see the notes after the results.", "values": {"band_gap_eV": 1.91, "gap_type": "direct", "valence_top_at": "Γ", "conduction_bottom_at": "Γ", "least_direct_gap_eV": 1.91, "sizes_of_the_largest_moments_within_atomic_spheres_μB": {"Ti": 0.68}}, "measured": ["Measured: ordered moment 0.45 μB (perovskite, for Ti, 4 K, neutron diffraction).", "Measured: ordered moment 0.535 μB (for Ti, by neutron diffraction)."], "structure": {"cell": {"a": 5.772, "b": 7.78, "c": 5.498}, "sites": [["Nd", "4c", 0.0661, 0.25, 0.4818], ["Ti", "4a", 0, 0, 0], ["O", "4c", 0.4742, 0.25, 0.6012], ["O", "8d", 0.1971, 0.5486, 0.7007]], "relaxed_in": "r²SCAN+U (U = 1.4 eV on Ti)", "starting_structure": "a calculated one from the Materials Project"}, "ground_state": {"method": "r²SCAN+U", "program": "our DFT code", "energy_above_hull_meV_per_atom": 0, "band_gap_eV": 0.99, "magnetic_order_without_4f_moments": "ferromagnetic"}, "notes_on_the_results": {"notes": ["Both edges belong to the majority spin.", "The remaining notes are on the crystal's structure and ground state.", "The lowest calculated mixture of competing phases rests on the fitted energy of Ti, with which that metal's compounds are usually off by 0.1 eV for each of its atoms, and seldom by over 0.3. Alloys and other metal-rich compounds of Ti are left out in r²SCAN+U, and one of them might lower the mixture."]}, "run_times": {"this_property": ["Our DFT code, HSE06 single point with band energies (20 atoms, 36 k-points, bands at 6 k-points, spin-polarised): 7.4 min on 16 vCPUs (AMD EPYC)."]}}